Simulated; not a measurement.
{"formula": "K2GeF6", "space_group": "P6_3mc", "property": "Raman spectrum", "method": {"name": "harmonic modes at Γ, from force constants, Born charges and Raman tensors by perturbation theory in r²SCAN, with Placzek's formula for a powder's areas at 532 nm and 300 K, off resonance", "program": "The DFT code, with our own scripts for the modes, their symmetries and their areas", "known_error": "In our tests on 40 insulators, half of 110 measured Raman lines were met within 1.4%, and nine in ten within 7%; the line of largest area was the one that is measured strongest in 8 of 10 crystals (whose spectra we took from memory), and no efficiency was set against a measured one."}, "notes": ["Strongest means of largest area. Widths aren't calculated, and a narrow line may stand taller.", "Only a few kinds of bond are examined in naming a mode's motion, so it may also stretch others.", "Polar modes are given at their transverse frequencies, with only the Raman area that is scattered within about 15 cm⁻¹ of those. Their longitudinal and oblique waves scatter at other frequencies, and are left out of the lines, the total and the shares.", "Stability away from Γ wasn't calculated.", "The remaining notes are on the crystal's structure and ground state.", "The gap of a halide in r²SCAN is typically 25 to 35% too narrow, by our tests."], "structure": {"cell": {"a": 5.696, "c": 9.26}, "sites": [["K", "2a", 0, 0, 0], ["K", "2b", "1/3", "2/3", 0.2237], ["Ge", "2b", "1/3", "2/3", 0.8402], ["F", "6c", 0.1811, 0.8189, 0.7327], ["F", "6c", 0.4817, 0.5183, 0.9546]], "relaxed_in": "r²SCAN", "starting_structure": "a calculated one from the Materials Project"}, "values": {"lines_allowed_by_symmetry": 23, "strongest_line_cm-1": 611, "strongest_line_percent_of_area": 64, "strongest_line_efficiency_1e-9_per_cm_per_sr": 34, "total_efficiency_1e-9_per_cm_per_sr": 53, "lines": [{"frequency_cm-1": 52, "symmetry": "E2", "area_percent_of_strongest": "<1", "kinetic_energy_and_motion": "F 57%, Ge 27%, K 16%; shifts GeF₆ groups"}, {"frequency_cm-1": 65, "symmetry": "E2", "area_percent_of_strongest": "<1", "kinetic_energy_and_motion": "F 87%; turns GeF₆ groups"}, {"frequency_cm-1": 79, "symmetry": "E1", "area_percent_of_strongest": 2, "kinetic_energy_and_motion": "F 98%; turns GeF₆ groups"}, {"frequency_cm-1": 99, "symmetry": "A1", "area_percent_of_strongest": 2, "kinetic_energy_and_motion": "K 83%"}, {"frequency_cm-1": 110, "symmetry": "E2", "area_percent_of_strongest": 3, "kinetic_energy_and_motion": "K 93%"}, {"frequency_cm-1": 119, "symmetry": "E1", "area_percent_of_strongest": "<1", "kinetic_energy_and_motion": "K 82%"}, {"frequency_cm-1": 125, "symmetry": "A1", "area_percent_of_strongest": 2, "kinetic_energy_and_motion": "K 87%"}, {"frequency_cm-1": 136, "symmetry": "E1", "area_percent_of_strongest": 1, "kinetic_energy_and_motion": "K 86%"}, {"frequency_cm-1": 136, "symmetry": "E2", "area_percent_of_strongest": 1, "kinetic_energy_and_motion": "K 83%"}, {"frequency_cm-1": 209, "symmetry": "E1", "area_percent_of_strongest": "<1", "kinetic_energy_and_motion": "F 100%; bends GeF₆ groups"}, {"frequency_cm-1": 216, "symmetry": "E2", "area_percent_of_strongest": "<1", "kinetic_energy_and_motion": "F 100%; bends GeF₆ groups"}, {"frequency_cm-1": 315, "symmetry": "A1", "area_percent_of_strongest": 5, "kinetic_energy_and_motion": "F 85%; bends GeF₆ groups"}, {"frequency_cm-1": 324, "symmetry": "E2", "area_percent_of_strongest": 13, "kinetic_energy_and_motion": "F 99%; bends GeF₆ groups"}, {"frequency_cm-1": 327, "symmetry": "E1", "area_percent_of_strongest": 8, "kinetic_energy_and_motion": "F 99%; bends GeF₆ groups"}, {"frequency_cm-1": 338, "symmetry": "A1", "area_percent_of_strongest": 4, "kinetic_energy_and_motion": "F 80%, Ge 20%; bends GeF₆ groups"}, {"frequency_cm-1": 339, "symmetry": "E1", "area_percent_of_strongest": "<1", "kinetic_energy_and_motion": "F 66%, Ge 34%; bends GeF₆ groups"}, {"frequency_cm-1": 342, "symmetry": "E2", "area_percent_of_strongest": "<1", "kinetic_energy_and_motion": "F 66%, Ge 33%; bends GeF₆ groups"}, {"frequency_cm-1": 475, "symmetry": "E2", "area_percent_of_strongest": 2, "kinetic_energy_and_motion": "F 100%; stretches Ge–F antisymmetrically"}, {"frequency_cm-1": 483, "symmetry": "E1", "area_percent_of_strongest": 7, "kinetic_energy_and_motion": "F 100%; stretches Ge–F antisymmetrically"}, {"frequency_cm-1": 591, "symmetry": "E1", "area_percent_of_strongest": "<1", "kinetic_energy_and_motion": "F 72%, Ge 28%; stretches Ge–F antisymmetrically"}, {"frequency_cm-1": 592, "symmetry": "A1", "area_percent_of_strongest": "<1", "kinetic_energy_and_motion": "F 73%, Ge 27%; stretches Ge–F antisymmetrically"}, {"frequency_cm-1": 598, "symmetry": "E2", "area_percent_of_strongest": "<1", "kinetic_energy_and_motion": "F 72%, Ge 28%; stretches Ge–F antisymmetrically"}, {"frequency_cm-1": 611, "symmetry": "A1", "area_percent_of_strongest": 100, "kinetic_energy_and_motion": "F 100%; stretches Ge–F symmetrically"}], "optical_modes_by_where_symmetry_allows_them": {"Raman": "9E2", "Raman and infrared": "6A1 + 8E1", "neither Raman nor infrared": "2A2 + 7B1 + 2B2"}, "mean_electronic_permittivity": 1.99}, "ground_state": {"method": "r²SCAN", "program": "dft", "energy_above_hull_meV_per_atom": 0, "magnetic_order": "none"}, "notes_on_the_results": {"notes": ["In the vibration at 611 cm⁻¹, with the largest move of an atom taken as 0.1 Å, the first-order changes of length include +0.08 to +0.10 Å for Ge–F (1.80 to 1.81 Å long) and −0.09 to 0.00 Å for K–F (2.80 to 3.05 Å long, and changing most at 2.80).", "For the three strongest lines, the sites with at least 15% of the kinetic energy are: F2 (57%) and F1 (43%) in the A1 line at 611 cm⁻¹; F1 (52%) and F2 (47%) in the E2 line at 324 cm⁻¹; F1 (50%) and F2 (48%) in the E1 line at 327 cm⁻¹. An element's sites are numbered in the structure's order."]}, "run_times": {"this_property": ["r²SCAN DFPT Γ-point phonons, permittivity and Born charges with their ground state (18 atoms, 48 k-points, further k-points of its own for the field's response): 4 s on one H100 GPU.", "r²SCAN DFPT Raman tensors and χ⁽²⁾ with their ground state (18 atoms, 18 k-points, 48-point k-mesh for the density and further k-points of its own for the field's response): 5 s on one H100 GPU.", "Together these used 9 s of an H100."]}}